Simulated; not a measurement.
{"formula": "CsSnI3", "space_group": "P4/mbm", "property": "surface energy and band edges", "of": {"face": "(1 1 0)", "terminations": ["I, with Sn2I2 at 0.67 Å beneath it as cut", "Cs2I2, with I at 2.36 Å beneath it as cut"]}, "method": {"name": "r²SCAN+rVV10 on a slab", "program": "dft"}, "notes": ["The cut breaks 7.9 Cs–I (3.92 to 4.28 Å) and 2.6 Sn–I (3.10 Å) bonds per nm², for the two new faces together.", "The slab's two sides differ, so its energy and stress are their means, and any pair of numbers is in the order of the terminations.", "The slab is bare and stoichiometric. A learned potential (PET-OMat) chose its cut and starting positions, from which r²SCAN+rVV10 relaxed it, with its middle held.", "The values leave out spin–orbit coupling.", "The remaining notes are on the crystal's structure and ground state.", "A real form can lie above another if it is made at high pressure or temperature. DFT can also misrank two forms, as r²SCAN puts rutile above anatase, and hcp Co above bcc.", "The ground state's two gaps alone don't show whether spin–orbit coupling has inverted the bands.", "With spin–orbit coupling a gap in r²SCAN+rVV10 is usually too narrow, unless the bands are inverted, so it needn't be nearer the real one than the gap without."], "caution": "Some of these results are doubtful; see the notes after them.", "values": {"mean_surface_energy_J_per_m2": null, "ionisation_energy_eV": null, "electron_affinity_eV": null}, "structure": {"cell": {"a": 8.567, "c": 6.254}, "sites": [["Cs", "2c", 0, 0.5, 0.5], ["Sn", "2a", 0, 0, 0], ["I", "2b", 0, 0, 0.5], ["I", "4g", 0.1946, 0.6946, 0]], "relaxed_in": "r²SCAN+rVV10", "starting_structure": "a measured one from the Crystallography Open Database", "slab": {"atoms": 30, "thickness_A": 18.2, "surface_cell": {"a": 6.25, "b": 12.12, "gamma": 90.0}}}, "ground_state": {"method": "r²SCAN+rVV10", "program": "dft", "energy_above_hull_meV_per_atom": 20, "magnetic_order": "none"}, "notes_on_the_results": {"notes": ["More than 3.5 Å below the face, neighbouring atoms move 0.6 Å against each other as the slab relaxes, so it may no longer be a piece of this crystal. So its figures are unreliable, and none is given as a value.", "The remaining notes are on the crystal's structure and ground state.", "The crystal lies 20 meV per atom above another structure of this formula, a measured one (COD 4117956) in space group Pnma.", "In r²SCAN+rVV10, a gap as narrow as this crystal's is often half the real one, or less."], "on_the_method": {"known_error": "None applies, since it gives no value."}}, "run_times": {"this_property": ["The learned potential PET-OMat, first guess at the structure, which DFT may not use (10 atoms): 9 s on 4 vCPUs (AMD EPYC).", "The learned potential PET-OMat, screening and relaxations of candidate slabs, 3 runs (at most 128 atoms): from 36 s (1 face) to 4.2 min (12 faces) on 16 vCPUs, summing to 6.4 min.", "r²SCAN+rVV10 relaxation in a fixed cell, 2 runs (20 atoms, cell with vacuum): 2.2 min (12 k-points, 7 steps) and 5.0 min (9 k-points, 8 steps) on 4 vCPUs (Intel Xeon).", "r²SCAN+rVV10 relaxation in a fixed cell, 5 runs (cell with vacuum): from 26 s (30 atoms, 9 k-points, 5 steps) to 3.9 min (40 atoms, 8 k-points, 7 steps) on 16 vCPUs, summing to 6.6 min.", "r²SCAN+rVV10 single point, 7 runs: from 9 s (10 atoms, 80 k-points) to 1.9 min (20 atoms, 20 k-points, cell with vacuum) on 4 vCPUs, summing to 5.2 min.", "r²SCAN+rVV10 single point, 7 runs (cell with vacuum): from 22 s (30 atoms, 20 k-points) to 43 s (30 atoms, 15 k-points) on 16 vCPUs, summing to 3.5 min.", "r²SCAN+rVV10 single point with band energies, 3 runs (cell with vacuum): from 46 s (30 atoms, 20 k-points, bands at 16 k-points) to 1.8 min (30 atoms, 16 k-points, bands at 16 k-points) on 16 vCPUs, summing to 3.6 min.", "r²SCAN+rVV10 single point with band energies (10 atoms, 54 k-points, bands at 1 k-point): 33 s on 4 vCPUs (Intel Xeon).", "HSE06 single point with band energies (10 atoms, 54 k-points, bands at 2 k-points): 20 s on 32 vCPUs (AMD EPYC).", "HSE06 single point, 3 runs (cell with vacuum): from 47 s (20 atoms, 4 k-points) to 4.5 min (30 atoms, 6 k-points) on 16 vCPUs, summing to 6.8 min.", "Together these used 8.2 vCPU-hours.", "These runs were for 4 cuts of its faces together."]}}